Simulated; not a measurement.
{"material": "amorphous Al₄₉Zr₂₀K₁₇B₁₄ oxide", "family": "silicate glasses and oxynitrides", "design": {"base": "Al", "second": "B", "second_percent": 14, "third": "K", "third_percent": 17, "fourth": "Zr", "fourth_percent": 20, "nitrogen": 0}, "nominal_atomic_percent": {"Al": 20.16, "B": 5.76, "K": 7.0, "O": 58.85, "Zr": 8.23}, "method": "One cell of this glass, which learned potentials quenched from the melt and DFT then relaxed. One cell's values scatter about the glass's. Springs kept the hot anions from pairing. So fast a quench leaves more disorder than a real glass has, and the composition may really crystallise or unmix. VASP then calculated the cells in r²SCAN+rVV10 at one k-point, without spin. A cell counts as relaxed if no force is over 0.15 eV/Å. A learned potential proposes how the ions follow a strain or a field, and directions in which it slides are pinned. That can leave one cell's modulus a fifth too high. The moduli are Voigt's averages, an upper bound. Neighbours are counted within 1.32 times the cation's usual distance to its three nearest anions, and their means are over the cations. The mean bond length averages each kind of bond's median. The formation energy is from the elements' crystals and molecules, whose runs had their own cutoff and k-meshes, with no correction. The electrons' responses are plain r²SCAN's. The spectrum is of independent electrons on a finer mesh, with the empty bands raised by HSE06's shift. Tauc's line is fitted where α is 30,000 to 200,000 per cm, and no gap is given where it ends well below the cells' lowest transitions. The index is at 633 nm, from ε∞ in a finite field, with that spectrum's dispersion.", "check_against_measurements": {"summary": "Against measurements on dense films and bulk glasses of oxides and oxynitrides, this method's mean error, and its root-mean-square error in a change, were: density 1% low and 5% (45 cases); Young's modulus 18% low and 21% (29 cases); index 1% high and 3% (34 cases); dielectric constant κ 3% low and 37% (76 cases); Tauc gap 13% low and 23% (31 cases, and 1 with no value). Over amorphous materials of all sorts, they were 1% high and 2% for 50 bond lengths, and 1% high and 13% for 53 coordination numbers. No formation energy or thermal conductivity was compared.", "properties": {"density": {"bar": "met", "least_change_taken_as_resolved": "12%"}, "Young's modulus": {"bar": "missed, with an error in a change of 21% (23% among films), against a bar of 11% and 64% for predicting no change", "least_change_taken_as_resolved": "26%"}, "refractive index": {"bar": "missed, with an error in a change of 4.1% among films, against a bar of 3.5% and 19% for predicting no change", "least_change_taken_as_resolved": "7%"}, "dielectric constant κ": {"bar": "missed, with an error in a change of 37% (45% among films), against a bar of 15% and 90% for predicting no change", "least_change_taken_as_resolved": "57%"}, "Tauc gap": {"bar": "missed, with an error in a change of 23%, against a bar of 9% and 39% for predicting no change", "least_change_taken_as_resolved": "26%"}, "mean bond length": {"bar": "missed, with an error in a change of 2.7% among films, against a bar of 2% and 22% for predicting no change", "least_change_taken_as_resolved": "4%"}, "mean coordination number": {"bar": "missed, with an error in a change of 13% (15% among films), against a bar of 10% and 69% for predicting no change", "least_change_taken_as_resolved": "17%"}}}, "atoms_in_the_cell": {"Al": 20, "B": 5, "K": 7, "O": 59, "Zr": 9}, "density_g_per_cm3": 3.176, "youngs_modulus_gpa": 77.897, "mean_coordination": 5.195, "mean_bond_length_angstrom": 2.177, "formation_energy_ev_per_atom": -3.107, "static_dielectric_constant": 8.529, "refractive_index": 1.694, "tauc_gap_ev": 5.74, "bulk_modulus_gpa": 66.312, "shear_modulus_gpa": 29.864, "electronic_dielectric_constant": 2.809, "hse06_gap_between_levels_at_gamma_ev": 5.428, "failures": [], "structure_from_the_learned_potential": {"cubic_cell_side_angstrom": 11.133, "positions_angstrom": {"Al": [[8.884, 4.361, 8.041], [7.659, 5.785, 2.751], [4.9, 0.314, 8.596], [1.052, 0.422, 3.171], [10.746, 0.267, 0.391], [5.423, 8.991, 6.676], [6.188, 9.74, 0.041], [5.163, 4.325, 3.601], [6.278, 8.446, 4.167], [5.43, 7.056, 1.324], [1.915, 10.976, 9.229], [10.906, 5.563, 1.906], [6.75, 2.691, 1.825], [3.553, 2.68, 8.58], [3.89, 7.285, 4.11], [1.426, 5.485, 4.357], [8.781, 2.23, 10.617], [3.142, 2.855, 4.145], [10.286, 0.543, 8.613], [4.048, 4.051, 0.982]], "B": [[8.753, 10.457, 10.542], [10.098, 5.814, 5.861], [3.474, 5.446, 8.524], [6.451, 11.013, 2.646], [6.838, 2.365, 8.625]], "K": [[0.769, 7.679, 7.603], [2.575, 10.998, 5.991], [6.709, 1.258, 5.597], [9.125, 7.242, 10.541], [3.636, 0.824, 1.093], [6.494, 5.183, 9.974], [9.493, 8.954, 3.753]], "O": [[2.371, 1.422, 3.698], [1.929, 10.154, 2.569], [11.093, 11.026, 4.456], [9.345, 2.378, 4.12], [6.813, 10.084, 3.614], [9.086, 4.91, 6.109], [6.741, 4.196, 2.912], [10.54, 9.748, 1.185], [8.431, 2.772, 1.207], [7.046, 6.431, 1.271], [0.714, 2.311, 5.843], [10.879, 4.183, 0.792], [0.643, 6.959, 1.354], [2.646, 9.491, 8.658], [6.997, 8.57, 5.963], [6.169, 5.395, 6.554], [7.429, 1.698, 9.648], [2.469, 4.24, 5.035], [5.104, 10.655, 7.075], [4.607, 8.522, 5.164], [10.684, 4.005, 7.935], [10.537, 1.68, 10.118], [8.879, 0.422, 0.267], [9.737, 10.314, 9.591], [8.343, 6.092, 8.253], [2.649, 8.146, 0.028], [4.221, 5.814, 1.016], [0.324, 5.465, 5.782], [4.611, 5.703, 4.488], [7.356, 6.947, 4.054], [3.305, 0.989, 9.134], [3.3, 2.782, 6.851], [9.306, 0.924, 7.22], [2.842, 5.551, 7.305], [9.134, 3.864, 9.849], [5.14, 10.329, 9.898], [1.83, 3.24, 8.847], [5.475, 1.995, 8.401], [6.583, 1.247, 2.844], [2.516, 4.096, 0.137], [1.281, 10.816, 10.902], [5.472, 3.081, 0.671], [5.045, 7.829, 2.85], [0.561, 4.593, 3.137], [5.875, 10.61, 1.476], [0.689, 5.812, 9.875], [5.428, 8.158, 11.119], [7.429, 3.288, 7.839], [5.172, 7.908, 8.005], [4.315, 4.366, 8.688], [9.321, 5.329, 2.566], [0.734, 0.221, 8.03], [2.196, 6.988, 4.017], [7.81, 9.518, 10.675], [3.371, 6.411, 9.46], [9.748, 7.124, 5.792], [3.8, 3.657, 2.675], [4.859, 3.081, 4.834], [0.027, 1.314, 1.9]], "Zr": [[0.172, 3.85, 9.935], [2.17, 6.114, 0.036], [1.339, 3.804, 6.905], [10.073, 3.051, 2.432], [7.708, 6.647, 6.422], [4.07, 8.446, 9.528], [1.223, 9.068, 1.156], [4.46, 4.514, 6.305], [10.258, 1.316, 5.539]]}}, "structure_relaxed_by_dft": {"cubic_cell_side_angstrom": 11.124, "positions_angstrom": {"Al": [[8.867, 4.348, 8.014], [7.664, 5.789, 2.762], [4.887, 0.318, 8.599], [1.065, 0.408, 3.173], [10.745, 0.267, 0.398], [5.414, 8.984, 6.684], [6.186, 9.733, 0.032], [5.163, 4.346, 3.596], [6.269, 8.443, 4.178], [5.433, 7.065, 1.327], [1.908, 10.969, 9.219], [10.898, 5.543, 1.901], [6.762, 2.701, 1.831], [3.541, 2.679, 8.573], [3.876, 7.294, 4.1], [1.425, 5.471, 4.343], [8.767, 2.227, 10.624], [3.143, 2.86, 4.126], [10.277, 0.547, 8.617], [4.057, 4.057, 0.975]], "B": [[8.76, 10.434, 10.541], [10.08, 5.794, 5.841], [3.455, 5.451, 8.502], [6.449, 11.009, 2.652], [6.82, 2.369, 8.631]], "K": [[0.768, 7.636, 7.62], [2.591, 11.074, 6.02], [6.694, 1.285, 5.598], [9.116, 7.218, 10.552], [3.657, 0.803, 1.101], [6.478, 5.211, 9.952], [9.489, 8.946, 3.76]], "O": [[2.377, 1.422, 3.688], [1.941, 10.137, 2.568], [11.099, 11.005, 4.458], [9.35, 2.35, 4.122], [6.796, 10.084, 3.631], [9.061, 4.891, 6.091], [6.744, 4.203, 2.916], [10.527, 9.732, 1.179], [8.444, 2.771, 1.222], [7.047, 6.441, 1.286], [0.718, 2.294, 5.813], [10.865, 4.175, 0.781], [0.644, 6.937, 1.347], [2.658, 9.498, 8.635], [6.987, 8.576, 5.968], [6.182, 5.368, 6.533], [7.409, 1.703, 9.659], [2.466, 4.232, 5.026], [5.114, 10.652, 7.082], [4.596, 8.508, 5.175], [10.659, 3.98, 7.906], [10.525, 1.68, 10.116], [8.879, 0.419, 0.27], [9.748, 10.3, 9.586], [8.343, 6.084, 8.24], [2.642, 8.137, 0.019], [4.228, 5.821, 1.008], [0.316, 5.438, 5.755], [4.592, 5.714, 4.49], [7.345, 6.943, 4.068], [3.292, 0.991, 9.126], [3.292, 2.769, 6.836], [9.278, 0.925, 7.238], [2.816, 5.554, 7.282], [9.117, 3.854, 9.833], [5.122, 10.331, 9.903], [1.819, 3.235, 8.828], [5.453, 2.002, 8.41], [6.569, 1.259, 2.842], [2.531, 4.094, 0.122], [1.275, 10.803, 10.886], [5.486, 3.095, 0.675], [5.042, 7.836, 2.851], [0.562, 4.557, 3.13], [5.898, 10.595, 1.472], [0.688, 5.812, 9.853], [5.423, 8.153, 11.104], [7.411, 3.281, 7.829], [5.176, 7.885, 8.005], [4.3, 4.368, 8.657], [9.323, 5.338, 2.584], [0.731, 0.243, 8.019], [2.183, 6.974, 3.968], [7.808, 9.498, 10.663], [3.359, 6.414, 9.441], [9.742, 7.112, 5.786], [3.794, 3.679, 2.669], [4.854, 3.095, 4.821], [0.044, 1.299, 1.906]], "Zr": [[0.15, 3.851, 9.907], [2.171, 6.103, 0.032], [1.331, 3.789, 6.879], [10.094, 3.033, 2.45], [7.696, 6.653, 6.417], [4.064, 8.439, 9.524], [1.218, 9.049, 1.162], [4.461, 4.505, 6.302], [10.248, 1.287, 5.556]]}}, "run_times": ["melt and quench on the learned potential PET-MAD-S 1.6 (with VASP's single points, to correct its pressure), 6 runs (97 to 102 atoms): 3,755 to 4,292 s each on 4 vCPUs (Intel Xeon).", "r²SCAN+rVV10 relaxation in VASP, 6 runs (97 to 102 atoms): 230 to 566 s each on 16 vCPUs (AMD EPYC, Intel Xeon).", "r²SCAN response to a field in VASP, 4 runs (97 to 102 atoms): 965 to 1,286 s each on 16 vCPUs (AMD EPYC, Intel Xeon).", "r²SCAN response to a field in VASP (again, by damped steps, as the Born charges had missed their sum rule) (102 atoms): 3,310 s on 16 vCPUs (AMD EPYC).", "r²SCAN+rVV10 force constants in VASP, 4 runs (97 to 102 atoms): 415 to 644 s each on 16 vCPUs (AMD EPYC, Intel Xeon).", "r²SCAN+rVV10 elastic constants in VASP, 5 runs (97 to 102 atoms): 821 to 1,322 s each on 16 vCPUs (AMD EPYC, Intel Xeon).", "HSE06 levels in VASP, 4 runs (97 to 102 atoms): 180 to 207 s each on 16 vCPUs (AMD EPYC, Intel Xeon).", "r²SCAN optical spectrum in VASP, 4 runs (97 to 102 atoms): 397 to 842 s each on 16 vCPUs (AMD EPYC, Intel Xeon).", "r²SCAN+rVV10 elastic constants in VASP, with no result: 1,066 s on 16 vCPUs (AMD EPYC)."]}